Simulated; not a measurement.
{"formula": "K3AcPu2S6", "space_group": "C2/m", "property": "relaxed structure and formation energy", "method": {"name": "r²SCAN+rVV10", "program": "dft", "known_error": "On compounds of Pa to Cm in our tests, with or without rVV10, it missed over 50 measured formation enthalpies by 0.07 to 0.08 eV per atom and 147 volumes by 2.2% on average."}, "notes": ["A learned potential took the relaxation's first steps, and DFT finished it. No distortion of lower symmetry was looked for, except any that an order of spins or orbitals brings, so the crystal may be unstable against one.", "The values with spin–orbit coupling rest on a further run, with no atom moved and the spins started along c. All the others leave it out. With Pa to Cm we haven't tested the coupling's effect on the formation energy against measurement, and it can differ much between functionals and between programs.", "The hull is built from a list of measured and predicted phases of these elements, in the same method. Most of those were relaxed by a learned potential and then loosely by DFT, which in a few left the potential's cell as it was.", "In our tests the cohesive energies of Th to Cm missed by up to 1 eV per atom.", "The density takes Pu's mass number as 244.", "A label such as K1 counts that element's sites, in the structure's order.", "The formation energy is relative to bcc K, fcc Ac, distorted δ-Pu (not its usual form, antiferromagnetic in r²SCAN+rVV10, unlike the real metal) and orthorhombic S₈.", "Our list of phases has no other structure of this formula, so none was compared.", "A partly filled 5f shell has several states in r²SCAN, and a calculation can end in one that is up to 0.1 eV per atom above the lowest, with another gap and another ranking of the magnetic orders.", "The moments on plutonium are the spins alone, without the orbital moment, which opposes the spin and is usually as large or larger. The real moments on plutonium, and their order, may be quite different, or they may vanish. With five 5f electrons plutonium's real moment is about 1 μB at most, and with six it is zero, so a larger spin here doesn't mean a larger real moment.", "Actinium and plutonium have no stable isotopes, so this crystal is radioactive.", "r²SCAN+rVV10 can choose the wrong magnetic order, or give one to a crystal that really has none."], "caution": "Some of these results are doubtful; see the notes after them.", "structure": {"cell": {"a": 7.355, "b": 12.656, "c": 7.653, "beta": 108.7}, "sites": [["K", "2a", 0, 0, 0], ["K", "4g", 0, 0.3349, 0], ["Ac", "2d", 0, 0.5, 0.5], ["Pu", "4h", 0, 0.1667, 0.5], ["S", "4i", 0.2227, 0, 0.7102], ["S", "8j", 0.2439, 0.3258, 0.7102]], "relaxed_in": "r²SCAN+rVV10", "before_relaxation": {"source": "a calculated one from the Alexandria database", "space_group": "C2/m", "cell": {"a": 7.319, "b": 12.68, "c": 7.765, "beta": 108.37}, "sites": [["K", "2a", 0, 0, 0], ["K", "4g", 0, 0.334, 0], ["Ac", "2d", 0, 0.5, 0.5], ["Pu", "4h", 0, 0.1668, 0.5], ["S", "4i", 0.2175, 0, 0.7054], ["S", "8j", 0.244, 0.3244, 0.7045]]}}, "values": {"formation_energy_eV_per_atom": -2.037, "energy_above_hull_meV_per_atom": 9, "cohesive_energy_eV_per_atom": 4.74, "band_gap_eV": 0.74, "gap_is_direct": true, "least_direct_gap_eV": 0.74, "density_g_per_cm3": 5.04, "volume_Å3_per_atom": 28.12, "magnetic_order": "ferromagnetic", "kind_of_order_is_decided_in_this_method": false, "net_moment_μB_per_formula_unit": 10.0, "formation_energy_with_spin_orbit_eV_per_atom": -2.023, "band_gap_with_spin_orbit_eV": 0.69, "dimensions_of_bonding": 3, "is_polar": false, "nearest_neighbours_Å": {"Pu–S": 2.83, "Ac–S": 2.97, "K–S": 3.15}, "neighbours": {"K1": "6 S (2 at 3.15 and 4 at 3.26 Å) [KS₆ octahedron, angles 81 to 99°]", "K2": "6 S (2 at 3.15, 2 at 3.25 and 2 at 3.27 Å) [KS₆ octahedron, angles 80 to 100°]", "Ac": "6 S at 2.97 Å [AcS₆ octahedron, angles 84 to 96°]", "Pu": "6 S (4 at 2.83 and 2 at 2.84 Å) [PuS₆ octahedron, angles 83 to 94°]", "S1": "2 Pu at 2.83 Å, 1 Ac at 2.97 Å and 3 K (1 at 3.15 and 2 at 3.25 Å)", "S2": "2 Pu at 2.83 and 2.84 Å, 1 Ac at 2.97 Å and 3 K (1 at 3.15, 1 at 3.26 and 1 at 3.27 Å)"}, "lowest_mixture_of_other_formulas": [{"formula": "KPuS2", "space_group": "R-3m", "share_of_atoms": 0.667, "formation_energy_eV_per_atom": -1.972, "structure_is_by_analogy": true}, {"formula": "KAcS2", "space_group": "R-3m", "share_of_atoms": 0.333, "formation_energy_eV_per_atom": -2.193, "structure_is_by_analogy": true}], "energy_above_that_mixture_meV_per_atom": 9}, "notes_on_the_results": {"notes": ["Through its 6 S, Ac shares edges with 6 Pu. Through its 6 S, Pu shares edges with 3 Ac and 3 Pu. That count leaves out K.", "The magnetic order is undecided, since the lowest states are too close to rank with confidence.", "The gap depends on the order: in r²SCAN+rVV10 and on the same k-points, another state, with opposed spins and no net moment, has a gap that is 0.20 eV wider.", "The band gap is direct, at Γ. Both edges of the gap belong to the majority spin. r²SCAN puts the filled 5f levels of plutonium too high and the empty ones too low, so the real gap may be much wider than r²SCAN's.", "Spin–orbit coupling changes the gap by at most a third, and on average narrows the direct gaps by under a third of the least one, so the bands are taken not to be inverted by it."]}, "run_times": {"relaxation_and_ground_state": ["The learned potential PET-OMat, first guess at the structure, which DFT may not use (12 atoms): 8 s on 4 vCPUs (Intel Xeon).", "r²SCAN+rVV10 single point (12 atoms, 30 k-points, spin-polarised): 59 s on 4 vCPUs (AMD EPYC).", "r²SCAN+rVV10 single point, 15 runs (spin-polarised): from 17 s (12 atoms, 63 k-points, light settings) to 1.9 min (12 atoms, 5×5×5 k-mesh) on 16 vCPUs, summing to 13 min.", "r²SCAN+rVV10 relaxation, 2 runs (spin-polarised): 1.8 min (12 atoms, 4×4×4 k-mesh, 6 steps) and 3.6 min (24 atoms, 32 k-points, 4 steps) on 16 vCPUs.", "r²SCAN+rVV10 single point with band energies, 3 runs (12 atoms, spin-polarised): from 24 s (32 k-points, bands at 14 k-points) to 1.7 min (144 k-points, bands at 135 k-points) on 16 vCPUs, summing to 3.5 min.", "r²SCAN+rVV10+SOC single point with band energies, 2 runs (12 atoms, 32 k-points): 4.5 min (bands at 14 k-points) and 9.1 min (with a search for the band edges over many further k-points) on 16 vCPUs (Intel Xeon).", "Together these used 9.5 vCPU-hours."]}}